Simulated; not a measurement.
{"formula": "LaAu2Ge2", "space_group": "I4/mmm", "property": "relaxed structure and ground state", "method": {"name": "revPBE", "program": "dft", "in_general": "The crystal is relaxed with density functional theory in a plane-wave PAW code, using revPBE, a GGA functional, with spin. DFT starts from a learned potential's guess (PET-MAD or PET-OMat) where that lies near the starting structure, and from the starting structure too where the guess goes far. A few collinear magnetic orders are tried wherever a moment survives, and the relaxation keeps the starting symmetry unless such an order lowers it. All this is at 0 K, for perfectly ordered crystals, without zero-point energy, spin–orbit coupling, a Hubbard U or long-range dispersion forces."}, "structure": {"cell": {"a": 4.527, "c": 10.659}, "sites": [["La", "2a", 0, 0, 0], ["Au", "4d", 0, 0.5, 0.25], ["Ge", "4e", 0, 0, 0.3823]], "relaxed_in": "revPBE", "starting_structure": "a calculated one from the Alexandria database", "before_relaxation": {"space_group": "I4/mmm", "cell": {"a": 4.516, "c": 10.514}, "sites": [["La", "2a", 0, 0, 0], ["Au", "4d", 0, 0.5, 0.25], ["Ge", "4e", 0, 0, 0.3815]]}}, "values": {"volume_Å3_per_atom": 21.85, "density_g_per_cm3": 10.31, "formation_energy_eV_per_atom": -0.597, "band_gap_eV": 0.0, "magnetic_order": "none"}, "notes_on_the_results": {"notes": ["Relaxed LaAu₂Ge₂: space group I4/mmm, 5 atoms in the primitive cell, 21.85 Å³ per atom, 10.31 g/cm³", "Neighbours: La has 8 Ge at 3.44 Å and 8 Au at 3.50 Å [2 more Ge at 4.08 Å]. Au has 4 Ge at 2.67 Å, 4 Au at 3.20 Å and 4 La at 3.50 Å. Ge has 1 Ge at 2.51 Å, 4 Au at 2.67 Å and 4 La at 3.44 Å [1 more La at 4.08 Å].", "Formation energy: −0.597 eV per atom, from double hcp La (space group P6_3/mmc), fcc Au (space group Fm-3m) and Ge (space group Fd-3m).", "Magnetism: no moments. No lower state came from starting with parallel or opposed spins.", "Band gap (revPBE): none, so it is a metal. The density of states at the Fermi level, averaged over about 0.1 eV, is 0.30 per eV per atom."]}, "run_times": {"this_calculation": ["The learned potential PET-MAD, first guess at the structure, which DFT may not use (5 atoms): 12 s on 4 vCPUs (Intel Xeon).", "revPBE single point, 9 runs: from 4 s (5 atoms, 288 k-points, light settings) to 13 s (10 atoms, 144 k-points, spin-polarised, light settings) on 4 vCPUs (AMD EPYC), summing to 66 s.", "revPBE relaxation (5 atoms, 400 k-points, 6 steps): 9 s on 4 vCPUs (AMD EPYC).", "revPBE single point with band energies (5 atoms, 400 k-points, bands at 199 k-points): 14 s on 4 vCPUs (AMD EPYC).", "Together these used 6.7 vCPU-minutes."]}}